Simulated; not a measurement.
{"formula": "HgSnCl2", "space_group": "R-3m", "property": "spin–orbit splittings at the band edges", "method": {"name": "r²SCAN with spin–orbit coupling", "program": "dft", "known_error": "In our tests on 11 semiconductors with no atom heavier than tellurium, r²SCAN's split-off energies were typically 5% under the measured ones (in Carrier and Wei, arXiv:cond-mat/0403409), while its gaps are usually too narrow, and its spin splittings have had only one test against measurement (Sakano et al., arXiv:1205.3005)."}, "notes": ["The bands, and so the gap, were made self-consistent with spin–orbit coupling, with no atom moved.", "The crystal has an inversion, which with time reversal keeps every level twofold, so no band's spins are split.", "Coordinates of k are in the reciprocal axes of the conventional cell.", "The remaining notes are on the crystal's structure and ground state.", "The gap of a halide in r²SCAN+rVV10 is typically 25 to 35% too narrow, by our tests."], "values": {"r²SCAN_gap_without_the_coupling_eV": 1.7, "r²SCAN_gap_with_the_coupling_eV": 1.67, "valence_top_at": "zone-boundary point k = (0, 0.5, 1)", "conduction_bottom_at": "Γ", "valence_spin_splitting_meV": 0, "valence_spin_splitting_coefficient_α_eV_Å": 0, "conduction_spin_splitting_meV": 0, "conduction_spin_splitting_coefficient_α_eV_Å": 0}, "structure": {"cell": {"a": 4.148, "c": 26.133}, "sites": [["Hg", "3a", 0, 0, 0], ["Sn", "3b", 0, 0, 0.5], ["Cl", "6c", 0, 0, 0.2257]], "relaxed_in": "r²SCAN+rVV10", "starting_structure": "a calculated one from the Alexandria database"}, "ground_state": {"method": "r²SCAN+rVV10", "program": "dft", "energy_above_hull_meV_per_atom": 173, "magnetic_order": "none"}, "notes_on_the_results": {"notes": ["Without the coupling, neither edge is a threefold level that lies clear of the other bands, so no split-off energy is given."]}, "run_times": {"this_property": ["r²SCAN single point, 2 runs (4 atoms): 7 s (100 k-points) and 11 s (392 k-points) on 4 vCPUs (Intel Xeon).", "r²SCAN single point with band energies, 2 runs (4 atoms, 100 k-points): 6 s (bands at 8 k-points) and 9 s (bands at 50 k-points) on 4 vCPUs (Intel Xeon).", "r²SCAN+SOC single point with band energies (4 atoms, 100 k-points, with a search for the band edges over many further k-points): 8 s on 16 vCPUs (Intel Xeon).", "Together these used 4.3 vCPU-minutes."]}}